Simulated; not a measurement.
{"title": "First ligand exchange, on AlN(10-10), with one NH₂ on each top Al and one H on each top N: AlMeCl₂ monomer binds at N–H and loses Me as CH₄", "sort": "first ligand exchange", "process": "Steps of this sort occur in a precursor's half-cycle of atomic layer deposition. These molecules and this surface are one of many combinations that were calculated for comparison, and need not be a working process.", "equation": "N–H* + AlMeCl₂ → N–AlCl₂* + CH₄", "notation": "A star marks what is bound to the surface. Me is methyl. AlMeCl₂ arrives as a monomer. Such compounds can form dimers or chains, and the energies leave out what it takes to part those.", "surface": "AlN(10-10), with one NH₂ on each top Al and one H on each top N", "molecules": ["AlMeCl₂, dichloro(methyl)aluminium", "CH₄, methane"], "series": [{"series": "on several surfaces: AlMeCl₂ monomer binds at X–H and loses Me as CH₄", "what_changes": "the surface", "here": "AlN(10-10), with one NH₂ on each top Al and one H on each top N"}, {"series": "on AlN(10-10), with one NH₂ on each top Al and one H on each top N: a precursor of Al binds at N–H and loses Me as CH₄", "what_changes": "the rest of the precursor", "here": "AlMeCl₂ monomer"}], "method": {"slab": "The slab was cut from the bulk crystal, with 4 bilayers and the same ending on its back. That and the lowest 2 bilayers are held. The best arrangements from annealing with the learned potential PET-MAD-S were at most 0.01 eV lower in DFT. The cell has r²SCAN+rVV10's own lattice constants. For this record DFT relaxed all but the 72 held atoms of the slab's 144 (Al₄₈N₆₀H₃₆), in a periodic cell of 10.56 by 9.95 Å at 118° (0.93 nm²) that is 30 Å high. Any DFT that went into making the slab beforehand, as for its lattice constants, was done in our DFT code, another plane-wave PAW code.", "dft": "Plane-wave PAW DFT in VASP 6.6.1, with a cutoff of 500 eV, the Γ point alone, Gaussian smearing of 0.01 eV and a dipole correction. Each gas is one molecule in a box, at the same cutoff. The PAW datasets are VASP's Al, C_GW_new, Cl_h, H_GW and N_GW_new, whose projectors are applied in real space on slabs. Structures were converged on r²SCAN+rVV10's own forces, to 0.03 eV/Å unless a doubt says otherwise, by our optimiser, in which a learned potential only chooses the next point. Each energy is then a single point from a fresh start, with its total moment held at a whole number. Where a closed shell on a slab had orbitals that polarise easily, or a narrow gap, a start with opposed moments was tried too, and a triplet if that won, if the gap was narrow or, in r²SCAN+rVV10, if one atom had filled and empty levels close together. A molecule with a small gap was tried at other total moments. Other methods began from r²SCAN+rVV10's moments, and on a slab kept an open shell's total. The lowest state is given, and that search can miss a lower one. The values in HSE06-D3(BJ), rev-vdW-DF2 and RPBE are such single points on r²SCAN+rVV10's structures, and not those methods' own minima or saddles. RPBE has no dispersion term, so can put a state that dispersion binds, as it does a large adsorbed molecule, far too high. Short launches in RPBE start each run, seed its spins, and print the charges of r²SCAN+rVV10's orbitals, which they then hold still. Their energies and forces, of which VASP can warn, aren't used.", "search": "Paths were searched with the potential PET-MAD (PET-MAD-S 1.6, learned from r²SCAN without spin), with D3(BJ) added. From 14 choices of reacting atoms it relaxed 204 poses with the bonds half made, tried to climb from 32 of them to saddles, and drove the bonds from 20 other starts, and found 41 paths, repeats included. The choices were of these sorts: at an NH₂ bonded to one Al, with that group's own hydrogen; at an NH bonded to three Al, with that group's own hydrogen; at an NH₂ bonded to one Al, with the proton of a neighbour, an NH₂ bonded to one Al; at an NH bonded to three Al, with the proton of a neighbour, an NH₂ bonded to one Al; at an NH₂ bonded to one Al, with the proton of a neighbour, an NH bonded to three Al; at an NH bonded to three Al, with the proton of a neighbour, an NH bonded to three Al; at an NH bonded to three Al, with that group's own hydrogen, from a start that also touches an NH₂ bonded to one Al; at an NH₂ bonded to one Al, with that group's own hydrogen, from a start that also touches an NH bonded to three Al; and 2 more. A second learned potential made 168 further searches for saddles and relaxed 200 poses of the adsorbed gas. The path that is given began as the second potential's proposal. 10 of the lowest paths were then tried in DFT. The record gives one that runs downhill from the gas if there is one, and otherwise the lowest, preferring those without side reactions. Each saddle has a negative curvature in DFT, and was followed down on both sides. A lower path, or another reaction altogether, may exist. Any barrier between the gas and the path's start wasn't searched for in DFT.", "zero_point_terms": "They are harmonic, from the vibrations of 15 atoms at and around the reacting bonds, with all the others held. Each is for r²SCAN+rVV10's own states, and needn't suit a method whose value is between others. DFT's are from central differences of 0.03 Å, which soften the turning of an X–H, so that a free H₂'s or HF's reads up to about 200i cm⁻¹. "}, "known_errors": ["This sort of step missed our check against measurements. Against 4 measured apparent activation energies, of silanes with silica's OH and of water with Al–CH₃, with zero-point terms added, r²SCAN+rVV10 was off by 0.27 eV on average (31% of their mean size), and too low in 2. On the same structures the error was 0.26 eV (30%) in HSE06-D3(BJ), 0.28 eV (33%) in rev-vdW-DF2, 0.48 eV (56%) in RPBE. Of 5 differences over 0.3 eV between those cases, r²SCAN+rVV10 had the right sign in 3, and was off by 0.45 eV (55%) on average. One reference was measured in supercritical CO₂, and one is our slope through two measured rates. No barrier of a metal precursor, or on a nitride, was checked. As a rough test of energies, one molecule's ligand exchanges in r²SCAN+rVV10 released this share of a whole cycle's measured heat, which includes the film's condensation: 72% for Al₂O₃. These checks, and any counts of repeated searches, are from calculations in our DFT code, another code. On our DFT code's structures for 81 cases, VASP's barriers and energies differed from that code's by a mean 0.016 eV in r²SCAN+rVV10 (1.4% of their mean size), by 0.009 eV or less in HSE06-D3(BJ) and RPBE (under 1%), and by 0.031 eV in rev-vdW-DF2 (3%). In the 38 quickest of 64 cases that were repeated whole, r²SCAN+rVV10's values differed by a median 0.013 eV (1%). But three of those searches ended with another path or site, and had values up to fourfold, or 1.5 eV, apart.", "In 97 random steps of this kind, searched with one potential, a second search with twice the tries found a path more than 0.1 eV lower, or one with no barrier, in 16, where barriers averaged 0.9 eV. Three slower ones hadn't ended, and neither search can find a mechanism that wasn't among its routes.", "In our DFT code, a finer k-mesh moved barriers and reaction energies by under 0.01 eV on average (under 1%), and by 0.17 eV at most.", "Energies are electronic ones, extrapolated to no smearing, with no zero-point, thermal or entropy terms and no spin–orbit coupling. They hold for this slab and coverage, and the slab's size wasn't varied for this case."], "doubts": ["Some of these results are doubtful; see the notes after them."], "reacting_bonds": {"site_and_mechanism": "at an NH₂ bonded to one Al, with that group's own hydrogen, from a start that also touches an NH₂ bonded to one Al", "bonds_to_form": ["H111–C146", "Al145–N109"], "bonds_to_break": ["N109–H111", "Al145–C146"], "pairs_that_the_search_drew_together": ["Al145–N103"]}, "outcome": "One saddle was found on the path.", "values": [{"quantity": "barrier", "definition": "The energy of the saddle less that of the adsorbed complex. The path itself starts 0.59 eV above the latter, and no barrier between those two was calculated.", "eV": {"r²SCAN+rVV10": 1.49, "HSE06-D3(BJ)": 1.56, "rev-vdW-DF2": 1.42, "RPBE": 1.01}, "agreement": "The slab's 3 methods with dispersion span 0.14 eV, or 9% of r²SCAN+rVV10's value.", "zero_point_term_to_add_eV": {"r²SCAN+rVV10": -0.16}}, {"quantity": "saddle's energy from the gas", "definition": "The energy of the saddle less that of the reactants apart. It's negative where the saddle lies below the gas's level.", "eV": {"r²SCAN+rVV10": -0.8, "HSE06-D3(BJ)": -0.88, "rev-vdW-DF2": -0.6, "RPBE": 0.39}, "agreement": "The slab's 3 methods with dispersion agree on the sign, and span 0.28 eV, or 35% of r²SCAN+rVV10's value. RPBE, without dispersion, has the opposite sign to r²SCAN+rVV10.", "zero_point_term_to_add_eV": {"r²SCAN+rVV10": -0.03}}, {"quantity": "reverse barrier", "definition": "The energy of the saddle less that of the path's end.", "eV": {"r²SCAN+rVV10": 2.03, "HSE06-D3(BJ)": 2.06, "rev-vdW-DF2": 1.98, "RPBE": 2.07}, "agreement": "The slab's 3 methods with dispersion span 0.08 eV, or 4% of r²SCAN+rVV10's value.", "zero_point_term_to_add_eV": {"r²SCAN+rVV10": -0.08}}, {"quantity": "adsorption energy", "definition": "The energy of the adsorbed complex less that of the reactants apart. It's negative where the gas binds, before it reacts. Only places near the reacting sites were searched.", "eV": {"r²SCAN+rVV10": -2.28, "HSE06-D3(BJ)": -2.44, "rev-vdW-DF2": -2.02, "RPBE": -0.62}, "agreement": "The slab's 3 methods with dispersion agree on the sign, and span 0.42 eV, or 18% of r²SCAN+rVV10's value. RPBE, without dispersion, has the same sign as r²SCAN+rVV10.", "zero_point_term_to_add_eV": {"r²SCAN+rVV10": 0.14}}, {"quantity": "reaction energy", "definition": "The energy of the products apart less that of the reactants apart. It's negative where the step releases energy. The surface after was relaxed from this path's end, and may not be in its lowest form.", "eV": {"r²SCAN+rVV10": -2.59, "HSE06-D3(BJ)": -2.69, "rev-vdW-DF2": -2.37, "RPBE": -1.81}, "agreement": "The slab's 3 methods with dispersion agree on the sign, and span 0.32 eV, or 12% of r²SCAN+rVV10's value. RPBE, without dispersion, has the same sign as r²SCAN+rVV10.", "zero_point_term_to_add_eV": {"r²SCAN+rVV10": 0.03}}, {"quantity": "reaction energy to the lowest product found", "definition": "The same equation's energy, to the lowest product of a separate search over sites and conformers, which a learned potential proposed and DFT relaxed. No path to that product was calculated. This case's series take this value. Its route or site, before it relaxed: at an NH₂ bonded to one Al, with the proton of a neighbour, an NH bonded to three Al. In it N94 is bonded to Al145, Al75, Al77 and Al88; N103 is bonded to H104, H105, Al87 and Al145; Al145 is bonded to N94, N103, Cl150 and Cl151.", "eV": {"r²SCAN+rVV10": -3.16, "HSE06-D3(BJ)": -3.32, "rev-vdW-DF2": -2.92, "RPBE": -1.89}, "agreement": "The slab's 3 methods with dispersion agree on the sign, and span 0.40 eV, or 13% of r²SCAN+rVV10's value. RPBE, without dispersion, has the same sign as r²SCAN+rVV10."}, {"quantity": "reaction energy before anything leaves", "definition": "The energy of the path's end less that of the reactants apart.", "eV": {"r²SCAN+rVV10": -2.83, "HSE06-D3(BJ)": -2.93, "rev-vdW-DF2": -2.58, "RPBE": -1.68}, "agreement": "The slab's 3 methods with dispersion agree on the sign, and span 0.35 eV, or 12% of r²SCAN+rVV10's value. RPBE, without dispersion, has the same sign as r²SCAN+rVV10.", "zero_point_term_to_add_eV": {"r²SCAN+rVV10": 0.06}}, {"quantity": "desorption energy of what leaves", "definition": "The energy of the products apart less that of the path's end. It includes the surface's relaxation afterwards, and no barrier to it was searched for.", "eV": {"r²SCAN+rVV10": 0.24, "HSE06-D3(BJ)": 0.25, "rev-vdW-DF2": 0.21, "RPBE": -0.13}, "agreement": "The slab's 3 methods with dispersion agree on the sign, and span 0.04 eV, or 17% of r²SCAN+rVV10's value. RPBE, without dispersion, has the opposite sign to r²SCAN+rVV10.", "zero_point_term_to_add_eV": {"r²SCAN+rVV10": -0.03}}], "rate_constants": {"about": "log₁₀ of rates in s⁻¹ over one saddle at one site, by harmonic transition-state theory. Each takes its method's energies, and r²SCAN+rVV10's quantum vibrations of the atoms that the zero-point terms cover, with those under 50 cm⁻¹ raised to that. The spread is that of the methods with dispersion. It isn't the whole error, since tunnelling, other paths, anharmonic motion and the other atoms' entropy are left out. None is given where a barrier is too low for the theory, or from a molecule that the method binds by under 3kT. They haven't been checked against measurements, and aren't rates of growth or etching.", "tables": [{"of": "From the adsorbed complex over the saddle. The molecule can desorb instead, so this doesn't rank gases by how readily they react.", "rates": [{"celsius": 100, "log10_per_second": {"r²SCAN+rVV10": -5.2, "HSE06-D3(BJ)": -6.2, "rev-vdW-DF2": -4.3, "RPBE": 1.2}, "spread_in_decades": 1.9}, {"celsius": 200, "log10_per_second": {"r²SCAN+rVV10": -1.3, "HSE06-D3(BJ)": -2.1, "rev-vdW-DF2": -0.7, "RPBE": 3.7}, "spread_in_decades": 1.4}, {"celsius": 300, "log10_per_second": {"r²SCAN+rVV10": 1.2, "HSE06-D3(BJ)": 0.5, "rev-vdW-DF2": 1.7, "RPBE": 5.3}, "spread_in_decades": 1.2}, {"celsius": 400, "log10_per_second": {"r²SCAN+rVV10": 2.9, "HSE06-D3(BJ)": 2.4, "rev-vdW-DF2": 3.4, "RPBE": 6.5}, "spread_in_decades": 1.0}]}, {"of": "Backwards from the path's end over the saddle. The molecule can desorb instead, so this doesn't rank gases by how readily they react.", "rates": [{"celsius": 100, "log10_per_second": {"r²SCAN+rVV10": -15.6, "HSE06-D3(BJ)": -15.9, "rev-vdW-DF2": -14.8, "RPBE": null}, "spread_in_decades": 1.1}, {"celsius": 200, "log10_per_second": {"r²SCAN+rVV10": -10.1, "HSE06-D3(BJ)": -10.3, "rev-vdW-DF2": -9.5, "RPBE": null}, "spread_in_decades": 0.8}, {"celsius": 300, "log10_per_second": {"r²SCAN+rVV10": -6.6, "HSE06-D3(BJ)": -6.7, "rev-vdW-DF2": -6.1, "RPBE": null}, "spread_in_decades": 0.6}, {"celsius": 400, "log10_per_second": {"r²SCAN+rVV10": -4.1, "HSE06-D3(BJ)": -4.2, "rev-vdW-DF2": -3.6, "RPBE": null}, "spread_in_decades": 0.6}]}]}, "notes": ["HSE06-D3(BJ)'s exact exchange is on VASP's coarser grid (PRECFOCK = Fast). "], "states": {"about": "All of these are r²SCAN+rVV10's, unless a key names another method. An atom's number is its place in the cell, and a bonded neighbour is any atom within about 1.3 times the sum of the covalent radii, which at a saddle can be a mere contact. Energies count from the surface before the step, with any arriving gas far away. An imaginary wavenumber is from DFT's curvature along a direction that the optimiser's model gave, so its size is roughly a lower limit. Stiff vibrations are the harmonic ones above 1300 cm⁻¹, of the atoms around the reacting bonds alone. A slab's gap and edges are those of the whole thin slab at its k-points, surface states and underside included, so they aren't the material's own. Where a molecule has no bound empty level, its LUMO is a state of its box. The dipole is the whole cell's, and is positive where its positive end is on top. Bader's charges are from VASP's smooth valence density, in basins that critic2 found, and in tests lay up to 0.23 e from those of our DFT code (about 6% of Si's, and 10% of H's). ", "in_order": [{"state": "the surface before the step", "is": "a minimum", "lengths_Å": {"N109–H111": 1.01}, "stiff_vibrations_per_cm": [1561, 1579, 3448, 3456, 3555, 3557], "bonded_neighbours_Å": {"N103": "H105 1.01, H104 1.02, Al87 1.83", "N109": "H111 1.01, H110 1.02, Al89 1.83", "H111": "N109 1.01"}, "bader_charges_e": {"N103": -1.62, "N109": -1.63, "H111": 0.4}, "gap_eV": {"r²SCAN+rVV10": 4.14, "HSE06-D3(BJ)": 4.92}, "band_edges_from_the_vacuum_eV": {"r²SCAN+rVV10": {"highest_filled": -5.28, "lowest_empty": -1.14}, "HSE06-D3(BJ)": {"highest_filled": -5.92, "lowest_empty": -1.0}}, "dipole_e_Å": 0.0}, {"state": "the arriving gas", "is": "a molecule of AlCH₃Cl₂", "lengths_Å": {"Al145–C146": 1.92}, "stiff_vibrations_per_cm": [1434, 1436, 3020, 3097, 3122], "bonded_neighbours_Å": {"Al145": "C146 1.92, Cl151 2.09, Cl150 2.09", "C146": "H149 1.09, H148 1.09, H147 1.10, Al145 1.92"}, "bader_charges_e": {"Al145": 2.3, "C146": -0.63}, "homo_lumo_gap_eV": {"r²SCAN+rVV10": 6.49, "HSE06-D3(BJ)": 7.18}}, {"state": "the adsorbed complex", "is": "a minimum off the path, the lowest that was found with the gas whole, which may lie at another site", "energy_eV": -2.28, "lengths_Å": {"Al145–C146": 1.96, "Al145–N109": 1.97, "Al145–N103": 1.97}, "bonded_neighbours_Å": {"N103": "H104 1.02, H105 1.02, Al87 1.92, Al145 1.97", "N109": "H110 1.02, H111 1.02, Al89 1.91, Al145 1.97", "Al145": "C146 1.96, N109 1.97, N103 1.97, Cl151 2.32, Cl150 2.38", "C146": "H148 1.09, H147 1.10, H149 1.10, Al145 1.96"}, "bader_charges_e": {"N103": -1.69, "N109": -1.7, "Al145": 2.38, "C146": -0.64, "sum over the atoms from the gas": 0.02}, "gap_eV": {"r²SCAN+rVV10": 3.55, "HSE06-D3(BJ)": 4.29}, "dipole_e_Å": -0.79}, {"state": "the path's start", "is": "a minimum", "energy_eV": -1.69, "lengths_Å": {"H111–C146": 2.46, "Al145–N109": 2.22, "N109–H111": 1.02, "Al145–C146": 1.97, "Al145–N103": 2.0}}, {"state": "the saddle", "is": "a saddle", "energy_eV": -0.8, "lengths_Å": {"H111–C146": 1.47, "Al145–N109": 1.94, "N109–H111": 1.27, "Al145–C146": 2.23, "Al145–N103": 2.02}, "angles_deg": {"N109–H111–C146": 160, "Al145–C146–H111": 54, "H111–N109–Al145": 65, "C146–Al145–N109": 80}, "imaginary_wavenumber_per_cm": 1247, "bonded_neighbours_Å": {"N103": "H104 1.02, H105 1.03, Al87 1.89, Al145 2.02", "N109": "H110 1.02, H111 1.27, Al89 1.83, Al145 1.94", "H111": "N109 1.27, Al145 1.82", "Al145": "H111 1.82, N109 1.94, N103 2.02, Cl150 2.17, Cl151 2.22, C146 2.23", "C146": "H149 1.09, H148 1.10, H147 1.10, Al145 2.23"}, "bader_charges_e": {"N103": -1.7, "N109": -1.8, "H111": 0.36, "Al145": 2.42, "C146": -0.53}, "gap_eV": {"r²SCAN+rVV10": 3.51, "HSE06-D3(BJ)": 4.13}, "dipole_e_Å": -0.9}, {"state": "the path's end", "is": "a minimum", "energy_eV": -2.83, "lengths_Å": {"H111–C146": 1.09, "Al145–N109": 1.8, "N109–H111": 3.33, "Al145–C146": 4.41, "Al145–N103": 1.93}, "bonded_neighbours_Å": {"N103": "H104 1.02, H105 1.03, Al87 1.90, Al145 1.93", "N109": "H110 1.01, Al145 1.80, Al89 1.81", "H111": "C146 1.09", "Al145": "N109 1.80, N103 1.93, Cl150 2.13, Cl151 2.16", "C146": "H149 1.09, H148 1.09, H111 1.09, H147 1.09"}, "bader_charges_e": {"N103": -1.71, "N109": -1.98, "H111": -0.01, "Al145": 2.4, "C146": 0.01}, "gap_eV": {"r²SCAN+rVV10": 3.86, "HSE06-D3(BJ)": 4.64}, "dipole_e_Å": -0.77}, {"state": "the surface after the step", "is": "a minimum", "lengths_Å": {"Al145–N109": 1.8, "Al145–N103": 1.94}, "stiff_vibrations_per_cm": [1582, 3353, 3473, 3526], "bonded_neighbours_Å": {"N103": "H104 1.02, H105 1.03, Al87 1.90, Al145 1.94", "N109": "H110 1.01, Al145 1.80, Al89 1.80", "Al145": "N109 1.80, N103 1.94, Cl150 2.14, Cl151 2.16"}, "bader_charges_e": {"N103": -1.71, "N109": -1.97, "Al145": 2.4}, "gap_eV": {"r²SCAN+rVV10": 3.84, "HSE06-D3(BJ)": 4.6}, "band_edges_from_the_vacuum_eV": {"r²SCAN+rVV10": {"highest_filled": -6.54, "lowest_empty": -2.71}, "HSE06-D3(BJ)": {"highest_filled": -7.21, "lowest_empty": -2.62}}, "dipole_e_Å": -0.82}, {"state": "the leaving gas", "is": "a molecule of CH₄", "lengths_Å": {"H111–C146": 1.09}, "bonded_neighbours_Å": {"H111": "C146 1.09", "C146": "H111 1.09, H148 1.09, H149 1.09, H147 1.09"}, "bader_charges_e": {"H111": -0.01, "C146": 0.02}, "homo_lumo_gap_eV": {"r²SCAN+rVV10": 9.68, "HSE06-D3(BJ)": 10.15}}]}, "structures": {"about": "Positions in Å of the reacting groups and the atoms that hold them, with the vacuum along +z. The slab is periodic in its plane, so two bonded atoms may be printed a cell apart. The minima and saddles are r²SCAN+rVV10's.", "the path's start": "Al87 0.61 8.76 17.47; Al89 3.32 10.23 17.53; N103 1.01 8.32 19.25; H104 1.83 7.73 19.35; H105 0.24 7.76 19.64; N109 3.29 9.88 19.38; H110 3.82 9.10 19.77; H111 3.65 10.70 19.87; Al145 1.50 9.63 20.67; C146 1.94 11.36 21.51; H147 2.96 11.37 21.90; H148 1.27 11.54 22.37; H149 1.83 12.22 20.85; Cl150 2.34 8.03 21.91; Cl151 -0.83 9.96 20.76", "the saddle": "Al87 0.62 8.75 17.51; Al89 3.34 10.23 17.54; N103 0.92 8.38 19.33; H104 1.44 7.52 19.51; H105 -0.01 8.17 19.73; N109 3.42 9.83 19.32; H110 4.15 9.19 19.65; H111 3.40 10.64 20.29; Al145 1.96 9.57 20.58; C146 3.06 11.22 21.60; H147 4.12 11.24 21.90; H148 2.52 10.94 22.51; H149 2.74 12.24 21.35; Cl150 2.54 7.94 21.89; Cl151 0.10 10.72 20.91", "the path's end": "Al87 0.60 8.76 17.48; Al89 3.35 10.21 17.56; N103 0.82 8.38 19.33; H104 1.03 7.40 19.50; H105 -0.13 8.44 19.72; N109 3.51 9.61 19.26; H110 4.42 9.69 19.70; H111 3.73 12.67 20.56; Al145 2.14 9.32 20.39; C146 4.34 13.00 21.41; H147 5.29 13.41 21.07; H148 4.53 12.14 22.05; H149 3.79 13.75 21.98; Cl150 2.58 8.00 22.00; Cl151 0.98 11.04 21.00"}, "notes_on_the_results": {"doubts": ["The path's start lies 0.59 eV above the adsorbed complex. No path up to it was converged, so a higher saddle may lie there. Or a much easier way may start from that complex.", "Another proposed path, which might be lower, came to nothing in DFT. It reacted in another way first."]}, "run_times": ["search for the step's paths with the learned potential PET-MAD and D3(BJ) (151 atoms): 7,821 s on 16 vCPUs (AMD EPYC).", "first guesses at the step's saddles with the learned potential PET-MAD and D3(BJ) (151 atoms): 608 s on 16 vCPUs (AMD EPYC).", "searches for saddles and their ends with a learned potential, and not DFT, 3 runs (151 atoms): 36 to 290 s each on one shared H100.", "turning groups about their bonds, with no energies: 5 s on 4 vCPUs (AMD EPYC).", "relaxations with a learned potential, and not DFT, 2 runs (146 to 151 atoms): 30 to 47 s each on one shared H100.", "checks of the proposed structures with the learned potential PET-MAD and D3(BJ), 2 runs (151 atoms): 48 to 2,484 s each on 8 vCPUs (AMD EPYC).", "r²SCAN+rVV10 relaxation in VASP, with the learned potential PET-MAD choosing the steps, 10 runs (144 to 151 atoms): 198 to 567 s each on 32 vCPUs (AMD EPYC, Intel Xeon).", "r²SCAN+rVV10 single point in VASP, after a rough start in RPBE, 13 runs (144 to 151 atoms): 190 to 315 s each on 32 vCPUs (AMD EPYC, Intel Xeon).", "r²SCAN+rVV10 relaxation of a molecule in VASP, with the learned potential PET-MAD choosing the steps, 3 runs (5 to 7 atoms): 82 to 203 s each on 8 vCPUs (AMD EPYC, Intel Xeon).", "r²SCAN+rVV10 single point of a molecule in VASP, after a rough start in RPBE, 3 runs (5 to 7 atoms): 113 to 168 s each on 8 vCPUs (AMD EPYC, Intel Xeon).", "r²SCAN+rVV10 search for saddles and their ends in VASP, with the learned potential PET-MAD choosing the steps (151 atoms): 13,680 s on 32 vCPUs (Intel Xeon).", "search for the lowest product with the learned potential PET-MAD and D3(BJ) (151 atoms): 431 s on 16 vCPUs (AMD EPYC).", "relaxations with the learned potential PET-MAD and D3(BJ) (146 atoms): 116 s on 16 vCPUs (AMD EPYC).", "rev-vdW-DF2 single point in VASP, after a rough start in RPBE, 6 runs (144 to 151 atoms): 148 to 184 s each on 16 vCPUs (AMD EPYC, Intel Xeon).", "RPBE single point in VASP, after a rough start in RPBE, 6 runs (144 to 151 atoms): 131 to 174 s each on 16 vCPUs (AMD EPYC).", "HSE06-D3(BJ) single point in VASP, after a rough start in RPBE, 6 runs (144 to 151 atoms): 349 to 532 s each on 32 vCPUs (AMD EPYC, Intel Xeon).", "rev-vdW-DF2 single point of a molecule in VASP, after a rough start in RPBE, 2 runs (5 to 7 atoms): 43 to 55 s each on 8 vCPUs (Intel Xeon).", "RPBE single point of a molecule in VASP, after a rough start in RPBE, 2 runs (5 to 7 atoms): 19 to 26 s each on 8 vCPUs (Intel Xeon).", "HSE06-D3(BJ) single point of a molecule in VASP, after a rough start in RPBE, 2 runs (5 to 7 atoms): 33 to 42 s each on 8 vCPUs (AMD EPYC, Intel Xeon).", "r²SCAN+rVV10 force constants by finite differences in VASP, 5 runs (144 to 151 atoms): 2,636 to 5,249 s each on 32 vCPUs (AMD EPYC).", "r²SCAN+rVV10 force constants by finite differences in VASP, 2 runs (5 to 7 atoms): 667 to 1,712 s each on 8 vCPUs (Intel Xeon)."]}